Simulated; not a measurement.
{"formula": "Ba2Mg2As2O", "space_group": "C2/m", "property": "band gap", "method": {"name": "HSE06, without phonons or spin–orbit coupling, but for the values that name the coupling", "program": "dft", "known_error": "In our tests on 150 semiconductors to which it gave 1 to 4 eV, HSE06 missed the measured gap by 0.3 eV on average, and was up to about 1 eV too narrow in ionic ones."}, "notes": ["Coordinates of k are in the reciprocal axes of the conventional cell."], "structure": {"cell": {"a": 12.26, "b": 4.296, "c": 7.592, "beta": 122.08}, "sites": [["Ba", "4i", 0.4502, 0, 0.698], ["Mg", "4i", 0.181, 0, 0.0736], ["As", "4i", 0.189, 0, 0.723], ["O", "2a", 0, 0, 0]], "relaxed_in": "r²SCAN", "starting_structure": "a calculated one from the Open Quantum Materials Database"}, "values": {"band_gap_eV": 1.89, "gap_type": "direct", "valence_top_at": "zone-boundary point k = (1, 0, 0)", "conduction_bottom_at": "zone-boundary point k = (1, 0, 0)", "least_direct_gap_eV": 1.89, "band_gap_with_spin_orbit_eV": 1.85}, "ground_state": {"method": "r²SCAN", "program": "dft", "energy_above_hull_meV_per_atom": 56, "band_gap_eV": 1.57, "magnetic_order": "none"}, "notes_on_the_results": {"notes": ["The valence bands are as high at Γ, to within 0.01 eV.", "The gap with spin–orbit coupling is HSE06's, less the 0.04 eV that the coupling takes from the gap in r²SCAN on this structure."]}, "run_times": {"this_property": ["HSE06 single point with band energies (7 atoms, 72 k-points, bands at 3 k-points): 22 s on 16 vCPUs (AMD EPYC).", "r²SCAN+SOC single point with band energies (7 atoms, 60 k-points, with a search for the band edges over many further k-points): 13 s on 16 vCPUs (AMD EPYC).", "Together these used 9.3 vCPU-minutes.", "Of these, the runs added for a study of the band edges with spin–orbit coupling (methods run: r²SCAN+SOC) used 3.5 vCPU-minutes.", "A calculation may also rest on runs that weren't added for it."]}}